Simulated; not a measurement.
{"formula": "Ca6AuIn3", "space_group": "P2_1/m", "property": "Bader charges", "method": {"name": "r²SCAN, with Bader's analysis of the density", "program": "our DFT code", "known_error": "In our tests on over 100 crystals, our DFT code's and VASP's mean charges of an element differed by 0.01 e in the median, and by about 0.3 e at most, in perchlorates, where our DFT code's match a calculation with all the electrons."}, "notes": ["Sites are numbered by element in the order of the structure's list, and are given only where an element's atoms differ by 0.05 e or more.", "A Bader charge is not an oxidation state: in a salt it's usually smaller, and in an alloy it also counts how the atoms share the space.", "Our own script averages the atoms' charges, and gives any maximum of the density on a bond between two like atoms of a non-metal or metalloid to those atoms.", "Electrons between the atoms, as in an electride, count as an atom's unless the density has a maximum there.", "The values leave out spin–orbit coupling."], "structure": {"cell": {"a": 9.43, "b": 5.367, "c": 12.411, "beta": 111.77}, "sites": [["Ca", "2e", 0.0211, 0.25, 0.4198], ["Ca", "2e", 0.2653, 0.25, 0.0006], ["Ca", "2e", 0.3665, 0.25, 0.3596], ["Ca", "2e", 0.3797, 0.25, 0.649], ["Ca", "2e", 0.6523, 0.25, 0.1688], ["Ca", "2e", 0.8237, 0.25, 0.8429], ["Au", "2e", 0.5442, 0.25, 0.9056], ["In", "2e", 0.0762, 0.25, 0.7221], ["In", "2e", 0.7361, 0.25, 0.5265], ["In", "2e", 0.9794, 0.25, 0.1354]], "relaxed_in": "r²SCAN", "starting_structure": "a calculated one from the Alexandria database"}, "values": {"mean_charges_e": {"Ca": 1.27, "Au": -2.26, "In": -1.79}, "charges_of_unlike_sites_e": {"Ca1": 1.25, "Ca2": 1.32, "Ca3": 1.21, "Ca4": 1.25, "Ca5": 1.3, "Ca6": 1.28, "In1": -1.33, "In2": -2.39, "In3": -1.63}, "mean_basin_volumes_Å3": {"Ca": 16.9, "Au": 47.0, "In": 47.8}}, "ground_state": {"method": "r²SCAN", "program": "our DFT code", "energy_above_hull_meV_per_atom": 38, "magnetic_order": "none"}, "run_times": {"this_property": ["Our DFT code, r²SCAN single point with Bader charges (20 atoms, 160 k-points): 32 s on 16 vCPUs (Intel Xeon)."]}}